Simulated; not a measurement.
{"step": "WOBr4* → WOBr3* + Br*", "face": "W(110)", "about": "Part of a network of reactions for the thermal atomic layer deposition of W on itself. The slab was cut from the crystal at rev-vdW-DF2's lattice (a = 3.172 Å), and is 6.7 Å thick, with its lowest 50% of atoms held. In rev-vdW-DF2's tests of this slab with Cl, CO and an adatom, a finer k-mesh than the energies' moved an energy of adsorption by up to 0.04 eV (2.1%), a wider cell (where the site was the same) by 0.010 eV (0.5%), and more held layers by 0.02 eV (0.8%), where the percentages are of those energies' mean size.", "method": "Plane-wave PAW DFT in our DFT code. rev-vdW-DF2 made the structures and vibrations, from starts that learned potentials proposed, and r²SCAN+rVV10, optB88-vdW and RPBE are single points on those structures. optB88-vdW is close kin to rev-vdW-DF2, so their agreement shows little, and RPBE has no dispersion, so it binds large fragments too weakly. A star marks what is adsorbed. Each fragment is alone in its cell on a clean face, where a film that grows is crowded and rough. Energies are electronic, with no zero-point energy unless they say so. The slab is W64, with its lowest 32 atoms held, in a cell of 1.14 nm² by 25 Å, with a dipole correction. Its k-mesh is 3×3 for structures and 3×3 for energies, which are extrapolated from a Gaussian smearing of 0.2 eV. Each energy had a search for lower electronic states. rev-vdW-DF2's also tested for a magnet, and the other methods have spin only where it found one. Wavenumbers are with the slab held still, so by the reduced mass the stretch of a bond to one of its atoms is too low, by up to about half where that atom is much the lighter. Reactants and products are each at their lowest found, and apart, from runs that aren't among those timed here. Free molecules and solids were relaxed in rev-vdW-DF2 too, in cells and meshes of their own, and each method has one cutoff for them and the slab. Atoms count as bonded within 1.22 times the sum of their covalent radii plus 0.1 Å, and hollows of different stacking aren't told apart.", "search": "The learned potential PET-MAD began 18 scans and 40 guesses with the bonds half made, and refined the lowest, which it also tried at 24 other places. Another learned potential climbed from 32 copies of the lowest tops. DFT tried 3 of the lowest paths, and a lower one may exist. Moves between sites and conformers are taken to be faster than the step. One calculator jumped between all these structures, which is the likely cause of any warning on its trajectory's energy.", "known_errors": ["Against 15 barriers of small molecules on Ru, Rh, Ir and NiAl, derived from measurements (three are those of functionals that match molecular beams, one of them RPBE), the mean absolute error was 0.41 eV (46% of the mean size) in rev-vdW-DF2, 0.50 (55%) in r²SCAN+rVV10, 0.35 (39%) in optB88-vdW and 0.16 (18%) in RPBE. On average rev-vdW-DF2 put the 7 from the gas 0.56 eV (77%) too low, the 5 splittings on the surface 0.29 eV (31%) too low and the 3 recombinations 0.28 eV (22%) too high. In rev-vdW-DF2, 29 differences between them of over 0.2 eV (0.87 on average) were 58% off, and 86% had the right sign. So rev-vdW-DF2 missed our pass mark (0.2 eV and 25%, with differences under 50% off and 85% right in sign). RPBE met it. Trends between faces are barely tested. No measured case had a halogen, a precursor or a large ligand, or was on Mo or a silicide.", "In all 26 whole reactions that were checked against tabulated enthalpies (of metal halides, carbonyls and RuO₄), all four methods put the way from the gaseous precursor to the film too far uphill, by a mean 1.6 to 1.9 eV a molecule (47% to 57% of the mean size). Their spread doesn't show this error, and how it's shared among the steps is unknown.", "A random 162 steps were searched again on PET-MAD alone, about three times as hard and from another seed. In rev-vdW-DF2 its top was over 0.1 eV lower (about 14% of a typical barrier) in 24, and that much higher in 11. Only 10 of the lower ones were converged saddles that lead to the products, and those were at most 0.5 eV lower.", "As a test of the program alone, VASP made r²SCAN+rVV10 single points on the same structures for 1099 steps of smaller fragments without spin. Its barriers differed from our DFT code's by a mean 0.004 eV (0.6% of their mean size), and by at most 0.03."], "outcome": "On the lowest proposed path DFT found no saddle, and its start relaxed straight to the products. The top is no stationary point: DFT relaxed it with its reacting coordinates held where PET-MAD's path was highest, and with springs on any other bond within the adsorbate that was about to part.", "top_above_the_free_molecule_eV": {"rev-vdW-DF2": -5.42, "r²SCAN+rVV10": -6.08, "optB88-vdW": -5.3, "RPBE": -3.34, "range": "2.74 eV, 54% of their mean size (0.78 eV without RPBE)", "signs": "agree"}, "rates": {"about": "By transition-state theory, at kT/h over the highest in free energy of the top and the two sides, with no tunnelling, diffusion or count of equivalent paths. Where two fragments meet, a constant is per site, and is to be multiplied by both coverages. The adsorbate's atoms vibrate harmonically on a rigid slab, with imaginary modes and those under 50 cm⁻¹ raised to that, which understates the entropy of what is loosely bound.", "°C": [200, 300, 400], "backward": {"rev-vdW-DF2_zero_point_change_to_the_top_eV": -0.01, "rev-vdW-DF2_prefactor_over_the_top_at_300_°C_per_s": "3.6e+12", "log10_rate_constant_per_s": {"rev-vdW-DF2": [0.3, 2.4, 4.0], "r²SCAN+rVV10": [-0.5, 1.8, 3.4], "optB88-vdW": [0.9, 3.0, 4.4], "RPBE": [1.2, 3.2, 4.6], "range": [1.7, 1.4, 1.2], "range_without_RPBE": [1.4, 1.2, 1.0]}}}, "in_rev-vdW-DF2": {"apart": {"WOBr3*": "W to 4 W; Br to 3 W; Br to 1 W (×2); O to 1 W", "Br*": "Br to 3 W"}, "along_the_path": {"top": {"eV_against_the_top_on_the_structures_mesh": 0.0, "parting_W1–Br3_Å": 2.81, "bonded": "W to 3 W; Br to 1 W; Br to 3 W (×2); O to 1 W"}, "after": {"eV_against_the_top_on_the_structures_mesh": -1.02, "parting_W1–Br3_Å": 4.34, "bonded": "W to 3 W; Br to 3 W (×3); O to 1 W"}}, "at_the_top": {"bonds_to_the_slab_Å": {"W1–W(s)": [2.61, 2.67, 2.91], "Br3–W(s)": [2.58], "Br4–W(s)": [2.64, 2.73, 2.84], "Br5–W(s)": [2.76, 2.9, 2.92], "O6–W(s)": [1.96]}, "own_bonds_Å": {"W1–Br2": 2.54, "W1–Br3": 2.81, "W1–Br4": 2.96, "W1–Br5": 2.66, "W1–O6": 1.88}, "bader_charge_e": -1.65, "bader_charges_e": {"W1": 1.19, "Br2": -0.49, "Br3": -0.48, "Br4": -0.43, "Br5": -0.44, "O6": -1.0}, "work_function_eV": {"clean": 5.02, "with_it": 5.39}, "d_band_centre_of_the_bonded_atoms_when_clean_eV": 0.0, "largest_move_of_a_slab_atom_Å": 0.21, "wavenumbers_cm-1": "29i 29 42 48 68 76 87 103 108 115 121 148 158 173 214 230 458 605", "structure_Å": "W1 0.00 0.00 2.19; Br2 -0.29 0.31 4.70; Br3 -2.53 -1.14 2.64; Br4 -0.62 2.90 2.17; Br5 1.15 -2.39 2.32; O6 1.67 0.87 2.14; W(s) 1.86 1.01 0.20; W(s) -0.07 -1.53 0.00; W(s) -0.98 1.08 0.02; W(s) -2.80 -1.56 0.11; W(s) 0.90 3.62 0.02; W(s) -1.94 3.68 0.03; W(s) 2.73 -1.61 0.01; W(s) 0.88 -4.16 0.01"}}, "notes": ["WOBr4* has no energy, as it relaxed to WOBr2* + 2 Br*.", "No barrier was sought between the gas and its adsorbed state."], "doubts": ["Some of these results are doubtful; see the notes after them."], "notes_on_the_results": {"doubts": ["WOBr3* is 0.12 eV higher in rev-vdW-DF2 in the lowest pose found with no bond past the usual limit."]}, "run_times": ["a search for a fragment's poses with the learned potential PET-MAD (70 atoms): 943 s on 16 vCPUs (Intel Xeon).", "a search for a step's saddles with the learned potential PET-MAD (70 atoms): 890 s on 16 vCPUs (Intel Xeon).", "rev-vdW-DF2 search for a saddle and its ends in our DFT code, with the learned potential PET-MAD choosing the steps, 2 runs (70 atoms): 1,294 to 4,299 s each on 16 vCPUs (Intel Xeon).", "rev-vdW-DF2 relaxation of a slab in our DFT code (64 atoms): 78 s on 16 vCPUs (Intel Xeon).", "rev-vdW-DF2 single point on a slab in our DFT code, with a search for lower electronic states, 3 runs (64 to 70 atoms): 122 to 1,753 s each on 16 vCPUs (AMD EPYC, Intel Xeon).", "r²SCAN+rVV10 single point on a slab in our DFT code, with a search for lower electronic states, 2 runs (64 to 70 atoms): 134 to 151 s each on 16 vCPUs (AMD EPYC).", "optB88-vdW single point on a slab in our DFT code, with a search for lower electronic states, 2 runs (64 to 70 atoms): 45 to 55 s each on 16 vCPUs (AMD EPYC).", "RPBE single point on a slab in our DFT code, with a search for lower electronic states, 2 runs (64 to 70 atoms): 29 to 106 s each on 16 vCPUs (AMD EPYC, Intel Xeon).", "searches for saddles and their ends with a learned potential, and not DFT (70 atoms): 19 s on one shared H100.", "rev-vdW-DF2 force constants of an adsorbate by finite differences in our DFT code (70 atoms): 1,152 s on 16 vCPUs (AMD EPYC)."]}